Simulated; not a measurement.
{"guest": "P", "face": "Al₃Ti(110)", "about": "P in place of Al, from the face inwards. That bears on whether it gathers at the face of a growing film of Al3Ti, or is buried in it. The face was cut from the crystal with a = 3.83, c = 8.61 Å, with Al outermost.", "method": "Plane-wave PAW DFT in VASP 6.6.1, with its usual datasets at 450 eV. rev-vdW-DF2 made the structures, from the proposals of the learned potential PET-MAD. RPBE, BEEF-vdW and r²SCAN+rVV10 are single points on those, with all lengths scaled to each one's own lattice. The face is an ideal one, in a small cell with no other defect, and energies are electronic unless they say otherwise. The slab is Al42Ti12, 10.8 Å thick with its lowest 18 atoms held, in a cell of 0.70 nm² by 24.3 Å. Its k-mesh is 3×3 for structures and 4×4 shifted for energies, which are extrapolated from a Gaussian smearing of 0.2 eV, and have a dipole correction. The slab's runs have no spin, and each state was tested for a magnet from one start in rev-vdW-DF2. Against rev-vdW-DF2's, lengths are +1.0% in RPBE, +0.1% in BEEF-vdW, -0.4% in r²SCAN+rVV10. The guest is counted from PH3 less 3/2 H2, in the gas, and the atom that it replaces from solid Al, which needn't be in equilibrium with this compound.", "search": "One Al atom was replaced in each of 4 of its planes, which belong to 2 unlike sublattices. Energies are compared within each. At each site, PET-MAD relaxed 32 starts up to 1.5 Å off the site, and DFT the lowest one or two that stayed within 2.4 Å of it and left the other atoms on theirs. Any structure in which whole planes of the film had slid was set aside, even if lower, since these values are for the unfaulted film. The guest may be lower between the atoms, on top of the face, or where a neighbour has filled the site, none of which is sought here, and nor is any barrier.", "known_errors": ["Our check against measurements, mostly quoted ones, had only lone atoms in pure metals, with no halogen and only two on a lattice site. It added the interstitials' zero-point energies. For the deepest H's energy against the enthalpy of solution in the bulk, in 14 cases (H), rev-vdW-DF2 was off by a mean 0.11 eV (24% of their mean size), and by 21% in the changes between them, which met our mark. The first figure is 42% in RPBE, 52% in BEEF-vdW and 23% in r²SCAN+rVV10. For the face's state against the deepest, beside the enthalpy of segregation, in 15 cases (C, S, Si and H), rev-vdW-DF2 was off by a mean 0.29 eV (23% of their mean size), and by 56% in the changes between them, which missed our mark. The first figure is 25% in RPBE, 25% in BEEF-vdW and 30% in r²SCAN+rVV10. Those on a lattice site were off by 0.70 eV (50%) and 0.75 eV (79%), against measurements that we had marked beforehand as weak.", "In random samples, the differences between a case's states and tops moved by a mean 0.01 eV (1% of their mean size) and at most 0.10 eV, in 174 cases, with two more k-points each way in rev-vdW-DF2. Lone atoms' formation energies then moved by a mean 0.01 eV (1% of their mean size) and at most 0.14 eV, in 171 cases. The Bader charges' grid wasn't tested.", "Our DFT code, a second code with its own datasets, differed on the energies between states and tops by a mean 0.02 eV (1% of their mean size) and at most 0.14 eV, in 122 cases, and in r²SCAN+rVV10 by a mean 0.02 eV (1% of their mean size) and at most 0.15 eV, in 122 cases. It didn't repeat the formation energies.", "On lattice sites, a larger slab moved those differences in rev-vdW-DF2 by a mean 0.11 eV (13% of their mean size) and at most 0.53 eV, in 18 cases, and the formation energies by a mean 0.09 eV (5% of their mean size) and at most 0.59 eV, in 20 cases.", "Between the atoms, a larger slab moved those differences in rev-vdW-DF2 by a mean 0.08 eV (4% of their mean size) and at most 0.37 eV, in 9 cases, and the formation energies by a mean 0.05 eV (4% of their mean size) and at most 0.20 eV, in 9 cases.", "With three times the starts, on the same potential, 1 of 119 states and 1 of 15 tops were new or over 0.05 eV lower."], "sites": [{"site_under_the_outermost_atoms_Å": 0.0, "sublattice": "A", "the_guest_lies": "in the site", "formation_energy_eV": {"rev-vdW-DF2": -1.23, "RPBE": -0.76, "BEEF-vdW": -1.08, "r²SCAN+rVV10": -1.15, "range": "0.47 eV, 45% of their mean size", "signs": "agree"}, "energy_over_that_at_5.4_Å_eV": {"rev-vdW-DF2": -0.55, "RPBE": -0.7, "BEEF-vdW": -0.69, "r²SCAN+rVV10": -0.73, "range": "0.18 eV, 27% of their mean size", "signs": "agree"}, "in_rev-vdW-DF2": {"move_off_the_site_Å": 0.28, "height_over_the_clean_face's_outermost_atoms_Å": -0.28, "nearest_neighbours_Å": {"Al": [2.43, 2.72, 2.72, 2.73, 2.74], "Ti": [2.63, 2.63]}, "bader_charge_e": -1.76, "largest_move_of_a_film_atom_Å": 0.09, "it_and_its_neighbours_Å": "P 0.00 0.00 -0.28; Al 0.00 0.00 -2.71; Ti 0.18 2.45 -1.22; Ti -0.18 -2.45 -1.22; Al 2.42 1.22 -0.05; Al -2.42 -1.22 -0.05; Al -2.25 1.30 -1.13; Al 2.25 -1.30 -1.14"}}, {"site_under_the_outermost_atoms_Å": 1.1, "sublattice": "B", "the_guest_lies": "in the site", "formation_energy_eV": {"rev-vdW-DF2": -0.83, "RPBE": -0.24, "BEEF-vdW": -0.57, "r²SCAN+rVV10": -0.61, "range": "0.59 eV, 105% of their mean size", "signs": "agree"}, "energy_over_that_at_4.0_Å_eV": {"rev-vdW-DF2": 0.22, "RPBE": 0.22, "BEEF-vdW": 0.19, "r²SCAN+rVV10": 0.23, "range": "0.04 eV, 19% of their mean size", "signs": "agree"}, "in_rev-vdW-DF2": {"move_off_the_site_Å": 0.07, "height_over_the_clean_face's_outermost_atoms_Å": -1.03, "nearest_neighbours_Å": {"Ti": [2.55, 2.55, 2.83], "Al": [2.77, 2.77, 2.77, 2.77, 3.08, 3.08, 3.08, 3.08]}, "bader_charge_e": -1.51, "largest_move_of_a_film_atom_Å": 0.17, "it_and_its_neighbours_Å": "P 0.00 0.00 -1.03; Ti -2.25 -1.19 -1.25; Ti 2.25 1.19 -1.25; Al 2.21 -1.33 -0.02; Al -0.14 -2.58 -0.02; Al -2.21 1.33 -0.02; Al 0.14 2.58 -0.02; Ti 0.00 0.00 -3.87; Al -2.24 1.33 -2.68; Al -0.16 -2.60 -2.68; Al 0.16 2.60 -2.68; Al 2.24 -1.33 -2.68"}}, {"site_under_the_outermost_atoms_Å": 4.0, "sublattice": "B", "the_guest_lies": "in the site", "formation_energy_eV": {"rev-vdW-DF2": -1.05, "RPBE": -0.46, "BEEF-vdW": -0.76, "r²SCAN+rVV10": -0.84, "range": "0.59 eV, 76% of their mean size", "signs": "agree"}, "in_rev-vdW-DF2": {"move_off_the_site_Å": 0.02, "height_over_the_clean_face's_outermost_atoms_Å": -3.99, "nearest_neighbours_Å": {"Ti": [2.48, 2.49, 2.52, 2.53], "Al": [2.92, 2.92, 2.92, 2.92, 2.95, 2.95, 2.95, 2.95]}, "bader_charge_e": -1.49, "largest_move_of_a_film_atom_Å": 0.26, "it_and_its_neighbours_Å": "P 0.00 0.00 -3.99; Ti 0.00 0.00 -1.51; Ti 0.00 0.00 -6.48; Ti 2.23 1.18 -4.04; Ti -2.23 -1.18 -4.04; Al -0.15 -2.61 -2.68; Al -2.24 1.34 -2.68; Al 2.24 -1.34 -2.68; Al 0.15 2.61 -2.68; Al 0.16 2.60 -5.37; Al 2.24 -1.33 -5.38; Al -2.24 1.33 -5.38; Al -0.16 -2.60 -5.38"}}, {"site_under_the_outermost_atoms_Å": 5.4, "sublattice": "A", "the_guest_lies": "in the site", "formation_energy_eV": {"rev-vdW-DF2": -0.68, "RPBE": -0.06, "BEEF-vdW": -0.38, "r²SCAN+rVV10": -0.43, "range": "0.62 eV, 160% of their mean size", "signs": "agree"}, "in_rev-vdW-DF2": {"move_off_the_site_Å": 0.02, "height_over_the_clean_face's_outermost_atoms_Å": -5.37, "nearest_neighbours_Å": {"Al": [2.67, 2.69, 2.69, 2.71, 2.97, 2.97, 3.0, 3.0], "Ti": [2.76, 2.76, 2.79, 2.79]}, "bader_charge_e": -1.69, "largest_move_of_a_film_atom_Å": 0.1, "it_and_its_neighbours_Å": "P 0.00 0.00 -5.37; Al 0.00 0.00 -2.70; Al 2.38 1.26 -5.36; Al -2.38 -1.26 -5.36; Al 0.00 0.00 -8.08; Ti -2.13 1.24 -6.62; Ti 2.13 -1.24 -6.62; Ti -0.17 -2.47 -4.09; Ti 0.17 2.47 -4.09; Al 0.19 2.62 -6.77; Al -0.19 -2.62 -6.77; Al -2.28 1.32 -3.94; Al 2.28 -1.32 -3.94"}}], "run_times": ["rev-vdW-DF2 single points on a crystal at several volumes in VASP, 2 runs (1 to 4 atoms): 364 to 546 s each on 16 vCPUs (AMD EPYC).", "RPBE single points on a crystal at several volumes in VASP, 2 runs (1 to 4 atoms): 19 to 60 s each on 16 vCPUs (AMD EPYC).", "BEEF-vdW single points on a crystal at several volumes in VASP, 2 runs (1 to 4 atoms): 347 to 553 s each on 16 vCPUs (AMD EPYC).", "r²SCAN+rVV10 single points on a crystal at several volumes in VASP, 2 runs (1 to 4 atoms): 100 to 242 s each on 16 vCPUs (AMD EPYC).", "a search with the learned potential PET-MAD, 5 runs (54 atoms): 29 to 77 s each on 16 vCPUs (AMD EPYC, Intel Xeon).", "rev-vdW-DF2 relaxation of a slab in VASP, with the learned potential PET-MAD choosing the steps, 6 runs (54 atoms): 465 to 1,003 s each on 16 vCPUs (AMD EPYC).", "rev-vdW-DF2 single point on a slab in VASP, with Bader's charges by critic2, 5 runs (54 atoms): 402 to 1,061 s each on 16 vCPUs (AMD EPYC, Intel Xeon).", "RPBE, BEEF-vdW and r²SCAN+rVV10 single points on a slab in VASP, 5 runs (54 atoms): 2,110 to 3,255 s each on 16 vCPUs (AMD EPYC, Intel Xeon).", "rev-vdW-DF2 test for spin in VASP, 5 runs (54 atoms): 949 to 3,283 s each on 16 vCPUs (AMD EPYC, Intel Xeon).", "rev-vdW-DF2 relaxation of a molecule, and its single points in four functionals, in VASP, 2 runs (2 to 4 atoms): 132 to 197 s each on 16 vCPUs (AMD EPYC)."]}